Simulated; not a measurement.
{"formula": "CsIrF6", "space_group": "R-3", "property": "effective masses", "method": {"name": "r²SCAN without spin–orbit coupling or phonons, as the bare bands' conductivity masses, averaged over each edge's carriers at 300 K", "program": "The DFT code and BoltzTraP2 26.3.1"}, "notes": ["A carrier's mass is the harmonic mean over directions.", "The distance to the next band is the least at one k-point, among the states within 0.1 eV of the edge.", "Spin–orbit coupling on its heavy atoms can change the masses markedly.", "The moments are held in their order, which a real crystal may have lost at 300 K. Another order, even of nearly the same energy, can halve or double a heavy mass.", "Values are capped at 50 mₑ. A heavier mass is only rough, and the interpolation's noise can make it far too light.", "The remaining notes are on the crystal's structure and ground state.", "The magnetic orders were compared without spin–orbit coupling, which is strong on Ir, and can change which is lowest.", "r²SCAN can choose the wrong magnetic order, or give one to a crystal that really has none."], "caution": "Some of these results are doubtful; see the notes after them.", "structure": {"cell": {"a": 7.862, "c": 7.915}, "sites": [["Cs", "3a", 0, 0, 0], ["Ir", "3b", 0, 0, 0.5], ["F", "18f", 0.0477, 0.2172, 0.636]], "relaxed_in": "r²SCAN", "starting_structure": "a calculated one, made by putting other elements into a structure from the Materials Project or the Crystallography Open Database and relaxing it with the learned potential PET-OMat"}, "values": {"electron_mass_mₑ": "over 50", "electron_masses_by_direction_mₑ": {"in the ab plane": "over 50", "along c": "over 50"}, "electron_density_of_states_mass_mₑ": 47, "effective_density_of_conduction_states_at_300_K_per_cm3": 8e+21, "distance_to_the_next_conduction_band_of_its_spin_eV": 0.0, "hole_mass_mₑ": "over 50", "hole_masses_by_direction_mₑ": {"in the ab plane": "over 50", "along c": "over 50"}, "hole_density_of_states_mass_mₑ": 37, "effective_density_of_valence_states_at_300_K_per_cm3": 5.6e+21, "distance_to_the_next_valence_band_of_its_spin_eV": 0.52}, "ground_state": {"method": "r²SCAN", "program": "dft", "energy_above_hull_meV_per_atom": 0, "magnetic_order": "antiferromagnetic"}, "notes_on_the_results": {"notes": ["Electrons: 270 mₑ in the ab plane and 260 along c, with a harmonic mean of 270. Their density-of-states mass, with all bands and valleys, is 46.7 mₑ. At the edge's own wavevector, the next band of its spin lies 0.02 eV higher. Among the states within 0.1 eV of the edge, that vertical distance falls to zero.", "Holes: 1300 mₑ in the ab plane and 670 along c, with a harmonic mean of 990. Their density-of-states mass, with all bands and valleys, is 36.7 mₑ. At the edge's own wavevector, the next band of its spin lies 0.54 eV lower. Among the states within 0.1 eV of the edge, that vertical distance falls to about 0.52 eV.", "The gap of these bands, 0.50 eV, is well under HSE06's, 2.02, so their edges may be other states than the real ones, or have other shapes.", "The magnetic cell is twice as large as the crystal's primitive cell. That folds the bands, so the next band can be the same one, brought from another wavevector.", "The remaining notes are on the crystal's structure and ground state.", "Without a U, the gap in r²SCAN of a compound with moments on an open d shell can be several times too narrow.", "By the formula's charges, its Ir has four 5d electrons, and in an octahedron spin–orbit coupling usually leaves such an ion with no moment (J = 0). So the real crystal may well have no moments on Ir, and no order of them. In our tests K₂OsBr₆ and Ba₂YIrO₆ kept their moments even with the coupling, though both are really non-magnetic (Warzanowski et al., doi:10.1103/PhysRevB.108.125120, 2023; and Hammerath et al., arXiv:1707.06027, 2017)."], "on_the_method": {"known_error": "We have no test on magnets or on bands as narrow as its electrons' and holes', whose masses depend strongly on the functional, and whose real carriers often hop as small polarons."}}, "run_times": {"this_property": ["r²SCAN single point with band energies, 5 runs (16 atoms, 162 k-points, spin-polarised): from 7 s (bands at 40 k-points) to 58 s (bands at 320 k-points) on 16 vCPUs, summing to 2.9 min.", "BoltzTraP2, band interpolation and Boltzmann transport (16 atoms, 6 bands, 40 irreducible k-points): 3 s on 4 vCPUs (AMD EPYC).", "Together these used 46 vCPU-minutes."]}}